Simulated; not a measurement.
{"formula": "Sc8Sb", "space_group": "I4/mmm", "property": "orbital make-up of the electronic states", "method": {"name": "r²SCAN, with Löwdin's projections of the states", "program": "our DFT code", "known_error": "In our tests on 61 crystals, our DFT code and VASP agreed within 0.05 eV on a centre and 1 point on a share nine times in ten, but another choice of orbitals often changes a share by 10 to 60% of itself, and typically moves a centre by 0.1 eV, or by 0.3 for an early metal's d and 0.7 for a metal's p."}, "notes": ["Our DFT code projects the states on free atoms' orbitals, made orthogonal by Löwdin's method, and our own script averages over energy, so counts and shares are approximate.", "A shell's centre is the mean energy of the middle 80% of its filled states, over all its element's atoms, and its marks are the means around their 10% and 90% points. Its count includes its share of the bonds, so a formally empty shell has one too.", "Energies are from the Fermi level, and states are counted down to −17 eV. A shell may have gaps between its marks, so its centre is a mean and needn't be a level. Weight in a distant band can pull a mark far out, and the centre too.", "Densities of states are of both spins, and are converged to about 5%, except beside narrow peaks and in dips. Those at the Fermi level are averaged over about 0.1 eV, so beside a steep edge they take in its tail.", "The rest of the states lies in shells that aren't named, such as most elements' outer s, or in no orbital, as between the atoms. Most metals' empty p shells aren't projected on, so their neighbours' counts and shares take in part of that weight.", "The d shell of Sc is wide enough to take in part of the neighbours' states, so its weight in the filled states and at the Fermi level can be too high.", "These states are calculated without spin–orbit coupling, which would split Sb 5p."], "caution": "The crystal's structure or ground state is in some doubt; see the notes after the results.", "structure": {"cell": {"a": 9.873, "c": 4.437}, "sites": [["Sc", "8h", 0.3394, 0.3394, 0], ["Sc", "8i", 0.3298, 0, 0], ["Sb", "2a", 0, 0, 0]], "relaxed_in": "r²SCAN", "starting_structure": "a calculated one from the Alexandria database"}, "values": {"filled_shells": {"Sc 3d": {"electrons_per_atom": 1.9, "centre_eV": -0.97, "lower_mark_eV": -2.8, "upper_mark_eV": -0.2}, "Sb 5s": {"electrons_per_atom": 1.6, "centre_eV": -10.24, "lower_mark_eV": -10.5, "upper_mark_eV": -8.2}, "Sb 5p": {"electrons_per_atom": 4.0, "centre_eV": -3.61, "lower_mark_eV": -4.8, "upper_mark_eV": -1.8}}, "states_at_the_fermi_level_per_eV_per_atom": 1.13, "mean_states_per_eV_per_atom_in_ranges_from_the_fermi_level": {"−1.5 to 0 eV": 1.0, "−0.3 to 0 eV": 1.15, "0 to 0.3 eV": 1.28, "0 to 1.5 eV": 1.41}, "shares_at_the_fermi_level_percent": {"Sc 3d": 89, "Sb 5p": 1, "the rest": 10}, "states_at_the_fermi_level_per_eV_per_atom_of_its_element": {"Sc 3d": 1.13, "Sb 5s": 0.012, "Sb 5p": 0.11}}, "ground_state": {"method": "r²SCAN", "program": "our DFT code", "energy_above_hull_meV_per_atom": 96, "magnetic_order": "antiferromagnetic", "kind_of_order_is_decided_in_this_method": false}, "notes_on_the_results": {"notes": ["Within 1.5 eV of the Fermi level the density of states, per eV and atom and averaged over about 0.1 eV, is highest (1.71) at +1.05 eV. Within 1.5 eV of the Fermi level it is lowest (0.61) at −1.30 eV.", "The remaining notes are on the crystal's structure and ground state.", "The magnetic order is undecided, since the lowest states are too close to rank with confidence. DFT often gives a metal weak moments that the real one lacks, so this one's may not be real."]}, "run_times": {"this_property": ["Our DFT code, r²SCAN single point with density of states (18 atoms, 128 k-points, 735-point k-mesh for the density of states, spin-polarised): 2.4 min on 16 vCPUs (AMD EPYC)."]}}